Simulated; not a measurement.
{"formula": "SrCaPdO3", "space_group": "Imm2", "property": "refractive index and optical absorption", "method": {"name": "r²SCAN by independent particles, moved to HSE06's gap, without excitons, local fields, phonons or spin–orbit coupling", "program": "dft", "known_error": "In our tests on 54 crystals with direct gaps over 1.2 eV, it missed the refractive index measured below the gap by 3% on average, while Abbe numbers were about a quarter too high, and absorption near the edge was often only half the measured."}, "notes": ["The onsets share the error of HSE06's gap. We have no test on such crystals, and in our tests on nine compounds of Pd, Pt or Ir without moments, none an oxide, fluoride or chloride, HSE06 missed the measured gap by 0.3 eV on average, either way.", "Coordinates of k are in the reciprocal axes of the conventional cell."], "caution": "Some of these results are doubtful; see the notes after them.", "values": {"refractive_index_at_long_wavelengths": 2.17, "electronic_permittivity": 4.73, "refractive_index_at_589_nm": 2.28, "refractive_index_at_589_nm_by_polarisation": {"along a": 2.1, "along b": 2.41, "along c": 2.31}, "birefringence_at_long_wavelengths": 0.226, "birefringence_at_589_nm": 0.304, "abbe_number": null, "onset_of_direct_absorption_at_1_per_μm_eV": 2.95, "onset_above_band_gap_eV": 0.78, "onset_of_direct_absorption_at_10_per_μm_eV": 3.41, "direct_absorption_at_589_nm_per_μm": 0, "efficiency_of_an_ideal_solar_cell_0.5_μm_thick_by_direct_absorption_percent": 4.2}, "structure": {"cell": {"a": 3.411, "b": 3.954, "c": 12.533}, "sites": [["Sr", "2a", 0, 0, 0], ["Ca", "2a", 0, 0, 0.2967], ["Pd", "2a", 0, 0, 0.6473], ["O", "2a", 0, 0, 0.4823], ["O", "2a", 0, 0, 0.8085], ["O", "2b", 0, 0.5, 0.6619]], "relaxed_in": "r²SCAN", "starting_structure": "a calculated one, made by putting other elements into a structure from the Materials Project or the Crystallography Open Database and relaxing it with the learned potential PET-OMat"}, "ground_state": {"method": "r²SCAN", "program": "dft", "energy_above_hull_meV_per_atom": 38, "magnetic_order": "none"}, "notes_on_the_results": {"notes": ["Every transition is moved up by 1.37 eV, which makes the least direct gap 2.41 eV, as in HSE06. The band gap in HSE06 is 2.16 eV, and without phonons nothing is absorbed between the two.", "The transition across r²SCAN's least direct gap, at the zone-boundary point k = (0, 0, 1), is forbidden or nearly so: its Kane energy 2|p|²/m is under 0.01 eV. The first transition at that point whose mean Kane energy is 1 eV or more lies 1.76 eV higher.", "Direct absorption that is under 1 per μm, but can still matter in a thick piece, begins at the least direct gap of 2.41 eV.", "Some polarisation reaches 1 per μm at 2.85 eV, and at 3.41 eV all of them do, a spread of 0.56 eV. By axis, it is first reached at 3.41 eV along a, 2.85 eV along b and 3.30 eV along c.", "Up to 9 eV, the mean ε₂, smoothed, has peaks of 1.8 at 3.5 eV, 4.7 at 4.6 eV and 6.3 at 7.2 eV.", "The mean index rises by 0.0969 from 656 to 486 nm, for an Abbe number of 13.2, which doesn't count, since the crystal absorbs at or near those wavelengths.", "Sunlight (AM1.5G) offers 11.3 mA/cm² above the band gap of 2.16 eV, of which a film 500 nm thick on a mirror, with no reflection at its front, absorbs 2.5 by direct transitions. With only the radiative loss of a perfect absorber with that gap, a film's efficiency would be 4.2%. That is as uncertain as the absorption near the edge.", "The shift exceeds the gap that it corrects, so the strength of the absorption near the edge is uncertain.", "The remaining notes are on the crystal's structure and ground state.", "In our tests on compounds of Rh, Ir, Pd, Pt or Au with oxygen or a halogen, so narrow a gap in r²SCAN was typically 45 to 65% narrower than HSE06's, which may itself be too wide."]}, "run_times": {"this_property": ["HSE06 single point with band energies (6 atoms, 243 k-points, bands at 5 k-points): 31 s on 16 vCPUs (AMD EPYC).", "r²SCAN single point with independent-particle optics, 2 runs (6 atoms, 392 k-points): 18 s (1 k-point for the optics, 24 empty bands) and 3.0 min (34 empty bands) on 4 vCPUs (AMD EPYC).", "Together these used 22 vCPU-minutes."]}}